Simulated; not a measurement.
{"property": "capture of carriers at a defect's level", "host": "monoclinic HfO₂", "formula": "HfO2", "space_group": "P2_1/c", "defect": "Ba on a site of Hf next to Si on a site of Hf", "symbol": "Ba_Hf–Si_Hf", "level": "(-1/-2)", "series": ["Capture at the levels of Ba_Hf–Si_Hf in monoclinic HfO₂", "Capture at the (-1/-2) level of Ba_Hf in monoclinic HfO₂, alone and with a neighbouring defect", "Capture at the (-1/-2) level of Si_Hf in monoclinic HfO₂, alone and with a neighbouring defect"], "method": "Every value is calculated by DFT, and not measured, in our plane-wave PAW DFT code. Each is under its method's name: the screened hybrid HSE06; DD-r²SCAN, which is r²SCAN with a share of 1/ε∞ = 0.22 of unscreened exact exchange; the middle-range hybrid HISS; or plain r²SCAN, whose gap is too narrow. The cell has 144 sites, on r²SCAN's lattice, with one mean-value k-point and smooth cutoffs centred on 510 eV (HSE06 and HISS) and 540 eV (DD-r²SCAN and r²SCAN). Each charge's start came from a search of many sites, shapes and spins in r²SCAN and HSE06, on an earlier build. HSE06 relaxed those starts. To find two states that a downhill path joins, one charge's structure is then given the other charge and relaxed. Each method relaxed both states at those spins, and followed each along the line through the minima, with closed shells kept unpolarised. Lower electronic states were searched for at both minima's structures, and not at the other points. The points take a looser SCF tolerance than the default, which moved a test's energy by under 0.2 meV. Where the carrier leaves its orbital on the defect, the difference of the two curves is extended as a straight line. Levels have Kumagai and Oba's correction (Phys. Rev. B 89, 195205), and count from that method's own band edges. The ions beyond the cell are added, as a second vibration that a point charge displaces, to the relaxation energies, Huang–Rhys factors, light, barriers and cross-sections. Cross-sections follow Alkauskas, Yan and Van de Walle (Phys. Rev. B 90, 075202), on each method's anharmonic curves. All take HSE06's electron–phonon coupling with the bands within 26 meV of the edge, uncorrected for the cell's charge, and a point charge's Sommerfeld factor at HSE06's harmonic mean mass. That analysis is by our own code. There is no spin–orbit coupling, dispersion term, vibrational entropy or narrowing of the gap by vibrations.", "lab_check": {"result": "This kind missed most of the marks that were set before it was compared with measurements. Only its levels passed. The figures are HSE06's, mostly for Si, Ge and GaN, and no gate oxide or silicon nitride was checked.", "levels": "Passed in HSE06 and DD-r²SCAN, and missed in the other two. 55 of 57 were found, and missed by 0.13 eV on average (10% of the gap), and by up to 0.67. DD-r²SCAN's missed by 0.13, HISS's by 0.18 and r²SCAN's by 0.28. Differences within a host missed by 0.14 eV, which is 90% of their mean size, though those over 0.2 eV had the right sign in 93% of pairs. The only three in oxides (Ga₂O₃ and ZnO) were all about 0.4 eV too shallow (34 to 71% of their depth). HSE06's gaps of GaN and AlN are 8% too narrow, and the other hybrids' 5 to 16% too wide. Oxides' gaps may be further off.", "relaxation_energies": "Missed. 20 were too large by 0.17 eV on average (53% of the measured mean), as an offset and not a factor, and the other hybrids' were larger still. In GaN about 0.07 eV of that comes from how the measured ones are defined. Changes within a host were good to 28%, and those over 0.1 eV had the right sign in 96% of pairs. Ten phonon energies were 37% too low, largely as they leave out the ions beyond the cell.", "light": "Missed. All 16 energies were too low, by 0.45 eV on average (17%; DD-r²SCAN's missed by 12% and HISS's by 11%) and by up to 1.3 in ZnO, though changes over 0.2 eV within a host all had the right sign. Ten widths in GaN were within 11% on average, but their order was unreliable.", "cross_sections": "Missed badly. 30 of 44 got a value. The 16 that release under three times their relaxation energy were off by a median factor of 10, and by up to 10⁵. The other 14 were off by a median factor of about 6,000, and by up to 10¹⁰ or more, nearly all too low, as were all 7 at attractive centres.", "barriers": "Missed. The cross-sections' own had a value for only 11, which missed by 0.02 eV on average, or as much as their size. Of the 16 classical barriers on the curves, 8 were under 0.1 eV, and the rest were 0.12 to 2.3 eV. So a high barrier or a small cross-section here doesn't show that the real capture is slow."}, "known_error": "A random sample, of 69 levels of 25 defects, was repeated in HSE06 in a cell about twice as large, at one k-point. In gaps over 2 eV the levels moved by 0.3% of the gap on average, the relaxation energies by 1.5% of their mean and the barriers by 5% of theirs. In narrower gaps those were 1.3%, 7% and 27%, the last mostly in a few cases. Cross-sections typically moved under twofold, but at worst by over 10⁵ (in Ge). By the later, fuller set of those repeats, about one in nine distances between the minima, and one in seven Huang–Rhys factors, moved by 10% or more. Searching 26 crossings in all coordinates changed their barriers by about 20% of their mean, and lowered 5 by over 0.1 eV. In a small cell, VASP's HSE06 repeated 172 sums of the two relaxation energies to 0.3% of their mean in the wider gaps, and to 0.5% in the narrower. In one more it ended in another electronic state, and was 55% higher. A barrier that rests on an extended curve is rough. Searching 61 defects again, with three times the random moves, found a lower state at 7 of their 183 stable charges (4%).", "definitions": "Q is the mass-weighted distance along the straight line from the higher charge's minimum (x = 0) to the lower's (x = 1). A charge's relaxation energy is its energy at the other's structure above its own minimum. Its phonon energy is from the cell's curvature along Q about that minimum, and its Huang–Rhys factor counts the phonons in its relaxation. A barrier on the curves is the least classical energy at which the two states meet, with the carrier at its band's edge. Tunnelling or a crossing off the line can make a real activation energy far lower, and a repulsive centre's field adds to it. Marcus's is (released − λ)²/4λ, for the mean relaxation energy λ, where the two are within twofold. A capture is inverted if it releases more than the final charge's relaxation energy. Light's energies are vertical ones, between the level and that band's edge. They're given where they lie in the gap and both charges keep the carrier on the defect, and don't show that it glows. A width is at half height, for a Gaussian. It takes one vibration along the line for all those in the cell, and so is narrower than they would give wherever soft and stiff ones both take part. A cross-section is for direct capture by many phonons alone, into one final structure, and is the coefficient over √(3kT/m), with the density-of-states mass. It leaves out capture through excited or hydrogen-like states, other vibrations, Auger capture and light, so a real one can be far larger. The carrier is taken to be in its band, though many oxides trap holes by themselves. A host's atom between the sites, with an empty site beside it, has sometimes just swung aside by about 1 Å, with its bonds whole. A small v is a vacancy.", "notes_with_values_in_HSE06_unless_they_name_another_method": ["In this host HSE06 traps a hole with no defect, about 0.11 eV from its band's edge. So a defect binds one only by as much as its level is deeper than that.", "Some of these results are doubtful; see the notes after them."], "band_gap_eV": {"HSE06": 5.72, "DD-r²SCAN": 6.58, "HISS": 6.58, "r²SCAN": 4.59}, "level_above_valence_band_eV": {"HSE06": 1.86, "DD-r²SCAN": 2.33, "HISS": 2.31, "r²SCAN": 1.23}, "distance_between_the_minima_u½Å": {"HSE06": 3.39, "DD-r²SCAN": 3.42, "HISS": 3.39, "r²SCAN": 3.33}, "longest_move_of_an_atom_Å": {"HSE06": 0.27, "DD-r²SCAN": 0.27, "HISS": 0.26, "r²SCAN": 0.27}, "part_of_each_relaxation_energy_from_ions_beyond_the_cell_eV": 0.28, "states": [{"charge": -1, "net_spin_μB": 1, "structure_in_HSE06": "One Si lies 0.49 Å from a 7-fold site of Hf, with 5 O at 1.66 to 1.86 Å. One Ba lies 0.58 Å from a 7-fold site of Hf, with 9 O at 2.35 to 3.36 Å. One O lies between the sites, with 1 Si at 1.70 Å, 3 O at 2.03 to 2.52 Å, 1 Hf at 2.30 Å and 1 Ba at 2.57 Å. A 3-fold site of O is empty, 2.36 Å from the Si, 1.54 Å from the Ba and 1.05 Å from the O.", "relaxation_is_a_rough_one_from_an_extended_curve_in": "r²SCAN", "relaxation_energy_eV": {"HSE06": 1.33, "DD-r²SCAN": 1.41, "HISS": 1.5, "r²SCAN": 1.1}, "phonon_energy_meV": {"HSE06": 30, "DD-r²SCAN": 31, "HISS": 32, "r²SCAN": 28}, "Huang_Rhys_factor": {"HSE06": 38.0, "DD-r²SCAN": 40.0, "HISS": 41.0, "r²SCAN": 33.0}}, {"charge": -2, "net_spin_μB": 0, "structure_in_HSE06": "One Si lies 0.46 Å from a 7-fold site of Hf, with 5 O at 1.64 to 1.88 Å. One Ba lies 0.50 Å from a 7-fold site of Hf, with 9 O at 2.36 to 3.37 Å. Those two atoms are 3.57 Å apart.", "relaxation_energy_eV": {"HSE06": 1.68, "DD-r²SCAN": 1.74, "HISS": 1.85, "r²SCAN": 1.5}, "phonon_energy_meV": {"HSE06": 30, "DD-r²SCAN": 31, "HISS": 32, "r²SCAN": 29}, "Huang_Rhys_factor": {"HSE06": 49.0, "DD-r²SCAN": 51.0, "HISS": 52.0, "r²SCAN": 45.0}}], "electron_capture": {"reaction": "Ba_Hf–Si_Hf(-1) + e⁻ → Ba_Hf–Si_Hf(-2)", "centre": "repulsive", "energy_released_eV": {"HSE06": 3.86, "DD-r²SCAN": 4.25, "HISS": 4.27, "r²SCAN": 3.35}, "Marcus's_barrier_eV": {"HSE06": 0.92, "DD-r²SCAN": 1.14, "HISS": 1.0, "r²SCAN": 0.81}, "emitted_light_eV": {"HSE06": 2.17, "DD-r²SCAN": 2.51, "HISS": 2.42, "r²SCAN": 1.86}, "its_width_at_0_K_eV": {"HSE06": 0.65, "DD-r²SCAN": 0.66, "HISS": 0.69, "r²SCAN": 0.6}, "absorbed_light_that_frees_the_carrier_eV": {"HSE06": 5.19, "DD-r²SCAN": 5.67, "HISS": 5.77}, "direct_multiphonon_cross_section_at_300_K_cm²": {"HSE06": 1.3e-23, "DD-r²SCAN": "under 1e-24", "HISS": 2.5e-24, "r²SCAN": 1.9e-22}, "in_HSE06": {"coupling_eV_per_u½Å": 0.016, "coupling_taken_at": "Ba_Hf–Si_Hf(-2)", "Sommerfeld_factor_at_300_K": 0.009, "coefficient_at_300_K_cm³_per_s": 1.2e-16, "cross_section_cm²": {"150 K": "under 1e-24", "450 K": 6.6e-22}, "its_activation_energy_near_300_K_eV": 0.25}}, "hole_capture": {"reaction": "Ba_Hf–Si_Hf(-2) + h⁺ → Ba_Hf–Si_Hf(-1)", "centre": "attractive", "energy_released_eV": {"HSE06": 1.86, "DD-r²SCAN": 2.33, "HISS": 2.31, "r²SCAN": 1.23}, "barrier_rests_on_an_extended_curve_in": "HSE06, DD-r²SCAN and r²SCAN", "barrier_on_the_curves_eV": {"HSE06": 0.08, "r²SCAN": 0.0}, "Marcus's_barrier_eV": {"HSE06": 0.02, "DD-r²SCAN": 0.09, "HISS": 0.06, "r²SCAN": 0.0}, "emitted_light_eV": {"HSE06": 0.53, "DD-r²SCAN": 0.91, "HISS": 0.8}, "its_width_at_0_K_eV": {"DD-r²SCAN": 0.51, "HISS": 0.53}, "absorbed_light_that_frees_the_carrier_eV": {"HSE06": 3.55, "DD-r²SCAN": 4.07, "HISS": 4.15, "r²SCAN": 2.73}, "doubts_on_the_cross_section": "A value over 1.4e-14 cm² passes what s-wave scattering allows at 300 K, so it only shows that the capture is very fast.", "direct_multiphonon_cross_section_at_300_K_cm²": {"HSE06": 1.6e-14, "DD-r²SCAN": 7.8e-16, "HISS": 2.1e-15, "r²SCAN": 9.3e-14}, "its_range_among_the_hybrids_in_decades": 1.3, "in_HSE06": {"coupling_eV_per_u½Å": 0.0087, "coupling_taken_at": "Ba_Hf–Si_Hf(-1)", "Sommerfeld_factor_at_300_K": 30.0, "coefficient_at_300_K_cm³_per_s": 1e-07, "cross_section_cm²": {"150 K": 1.9e-14, "450 K": 1.5e-14}, "its_activation_energy_near_300_K_eV": 0.0}}, "agreement_between_methods": {"the_level_lies": {"in the gap's lower half": "HSE06, DD-r²SCAN, HISS and r²SCAN"}, "the_lower_barrier_on_the_curves_is": {"the hole's": "HSE06, DD-r²SCAN, HISS and r²SCAN"}, "the_electron's_capture_is": {"inverted": "HSE06, DD-r²SCAN, HISS and r²SCAN"}, "the_hole's_capture_is": {"inverted": "HSE06, DD-r²SCAN, HISS and r²SCAN"}, "range_of_λ_among_the_hybrids_as_percent_of_its_mean": 11}, "atoms_in_HSE06": {"orbital_that_takes_the_carrier": "By Löwdin's projections at x = 0.5 and one k-point, which can make like atoms differ, it has 43% on O6 (mostly p) and 38% on O1 (mostly p), and 2% on the half of the atoms that is furthest from the defect.", "bonds_and_near_distances_that_change_most_Å_from_-1_to_-2": ["O1–O6 2.03 → 2.39", "Hf2–O1 2.952 → 3.176", "O2–Ba1 3.503 → 3.632", "Hf1–O1 2.302 → 2.176", "Ba1–O1 2.572 → 2.476", "Hf1–O12 2.068 → 2.161", "Hf3–O6 2.084 → 2.002"], "columns": "atom | place at x = 0, in Å from the defect's middle | move to x = 1, in Å | moments at x = 0 and 1, in μB | Bader charges likewise", "nearest_atoms": ["Si1 | -0.85 -1.52 0.56 | 0.06 0.05 -0.04 | 0.01 0.00 | 3.29 3.28", "Ba1 | 1.43 1.19 0.12 | 0.07 0.04 0.01 | 0.02 0.00 | 1.57 1.55", "O1 | -0.74 -0.10 -0.37 | 0.26 -0.05 -0.04 | 0.42 0.00 | -1.25 -1.56", "O2 | 0.67 -2.19 0.63 | 0.00 -0.07 0.06 | 0.01 0.00 | -1.54 -1.53", "O3 | -1.93 -2.50 1.53 | 0.01 0.01 -0.02 | 0.00 0.00 | -1.54 -1.52", "O4 | -1.60 -2.42 -0.86 | 0.01 0.01 -0.02 | 0.00 0.00 | -1.51 -1.51", "O5 | -0.32 -0.53 2.04 | 0.02 0.00 0.03 | 0.02 0.00 | -1.48 -1.48", "O6 | -2.43 0.13 -1.47 | -0.11 0.07 -0.10 | 0.48 0.00 | -1.05 -1.35", "Hf1 | -0.67 1.07 -2.35 | -0.03 -0.10 0.09 | -0.01 0.00 | 2.74 2.75", "O7 | 0.75 3.38 0.67 | 0.00 0.02 0.01 | 0.00 0.00 | -1.34 -1.34", "O8 | 2.72 -0.19 1.57 | 0.02 -0.01 0.01 | 0.00 0.00 | -1.39 -1.39", "O9 | 1.01 2.13 -2.18 | -0.03 0.01 0.03 | 0.00 0.00 | -1.35 -1.35", "O10 | 3.11 -0.20 -1.28 | 0.02 -0.01 -0.01 | 0.00 0.00 | -1.39 -1.39", "O11 | 3.08 2.60 1.72 | 0.02 0.02 0.02 | 0.00 0.00 | -1.39 -1.40", "Hf2 | -3.20 1.50 0.01 | 0.00 -0.04 -0.05 | 0.00 0.00 | 2.77 2.77", "Hf3 | -2.81 -1.53 -2.67 | -0.03 0.07 0.02 | 0.01 0.00 | 2.76 2.75", "O12 | -1.29 2.53 -3.68 | -0.01 -0.02 0.03 | 0.00 0.00 | -1.40 -1.41", "O13 | -4.01 2.22 -1.89 | -0.09 0.08 0.01 | 0.01 0.00 | -1.36 -1.36"]}, "curves_in_HSE06": {"columns": "x | Q in u½Å | the cell's energy in eV above its own minimum, of Ba_Hf–Si_Hf(-1) | of Ba_Hf–Si_Hf(-2). Brackets mark a point that the curve leaves out, as one charge's electrons are changing their state there or before it, and a dash one that wasn't obtained.", "points": ["-1.28 | -4.32 | 2.619 | (7.433)", "-0.97 | -3.28 | 1.424 | (5.845)", "-0.66 | -2.24 | 0.622 | 4.107", "-0.34 | -1.16 | 0.159 | 2.614", "0.00 | 0.00 | 0.000 | 1.399", "0.25 | 0.85 | 0.076 | 0.768", "0.50 | 1.70 | 0.291 | 0.333", "0.75 | 2.54 | 0.623 | 0.082", "1.00 | 3.39 | 1.047 | 0.000", "1.33 | 4.50 | (1.482) | 0.132", "1.70 | 5.76 | – | 0.589", "2.09 | 7.08 | – | 1.388", "2.51 | 8.50 | – | 2.587"]}, "host_crystal": {"primitive_cell_Å": ["5.1136 0.0000 -0.0068", "0.0000 5.1816 0.0000", "-0.8647 0.0000 5.2237"], "supercell_matrix": [[-1, 2, -1], [1, 2, 1], [2, -1, -1]], "nearest_image_Å": 12.4, "means_over_directions_in_r²SCAN": {"optical_permittivity": 4.55, "static_permittivity": 17.6, "mean_longitudinal_optical_phonon_meV": 83}, "masses_of_one_band_and_valley_in_HSE06": {"electron": {"density_of_states": 1.6, "harmonic_mean": 1.3}, "hole": {"density_of_states": 3.1, "harmonic_mean": 2.7}}}, "notes_on_the_results": {"notes_with_values_in_HSE06_unless_they_name_another_method": ["Ba_Hf–Si_Hf(-1) is never the lowest charge (a negative U), by at least 0.06 eV: 0 and -2 are equal at 1.92 eV from the valence band's edge."]}, "run_times": ["HSE06 relaxation and search for lower electronic states in our DFT code, 3 runs (144 atoms): 30 to 37 s each on one H100.", "HSE06 in our DFT code: both charges' relaxations, the points of both curves, and the searches for lower electronic states (144 atoms): 214 s on one H100.", "HSE06 relaxation of the perfect supercell, and band edges in the primitive cell, in our DFT code (144 atoms): 19 s on one H200.", "HSE06 electron–phonon couplings with the band edges in our DFT code (144 atoms): 203 s on one H100.", "DD-r²SCAN in our DFT code: both charges' relaxations, the points of both curves, and the searches for lower electronic states (144 atoms): 286 s on one H100.", "DD-r²SCAN relaxation of the perfect supercell, and band edges in the primitive cell, in our DFT code (144 atoms): 17 s on one H200.", "HISS in our DFT code: both charges' relaxations, the points of both curves, and the searches for lower electronic states (144 atoms): 339 s on one H100.", "HISS relaxation of the perfect supercell, and band edges in the primitive cell, in our DFT code (144 atoms): 49 s on one H200.", "r²SCAN in our DFT code: both charges' relaxations, the points of both curves, and the searches for lower electronic states (144 atoms): 1,194 s on 32 vCPUs (Intel Xeon 6975P-C).", "r²SCAN relaxation of the perfect supercell, and band edges in the primitive cell, in our DFT code (144 atoms): 20 s on 32 vCPUs (AMD EPYC)."]}